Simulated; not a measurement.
{"formula": "K3PuNb2O9", "space_group": "P-3m1", "property": "Bader charges", "method": {"name": "r²SCAN+U (U = 1 eV on Pu), with Bader's analysis of the density", "program": "our DFT code", "known_error": "In our tests on over 100 crystals, our DFT code's and VASP's mean charges of an element differed by 0.01 e in the median, and by about 0.3 e at most, in perchlorates, where our DFT code's match a calculation with all the electrons."}, "notes": ["A Bader charge is not an oxidation state: in a salt it's usually smaller, and in an alloy it also counts how the atoms share the space.", "Our own script averages the atoms' charges, and gives any maximum of the density on a bond between two like atoms of a non-metal or metalloid to those atoms.", "The values leave out spin–orbit coupling.", "The remaining notes are on the crystal's structure and ground state.", "r²SCAN+U can choose the wrong magnetic order, or give one to a crystal that really has none."], "caution": "The crystal's structure or ground state is in some doubt; see the notes after the results.", "values": {"mean_charges_e": {"K": 0.84, "Pu": 2.66, "Nb": 2.88, "O": -1.22}, "mean_basin_volumes_Å3": {"K": 16.4, "Pu": 14.4, "Nb": 9.0, "O": 13.7}}, "structure": {"cell": {"a": 5.772, "c": 7.087}, "sites": [["K", "1a", 0, 0, 0], ["K", "2d", "1/3", "2/3", 0.3311], ["Pu", "1b", 0, 0, 0.5], ["Nb", "2d", "1/3", "2/3", 0.8412], ["O", "3e", 0.5, 0, 0], ["O", "6i", 0.1727, 0.8273, 0.6764]], "relaxed_in": "r²SCAN+U (U = 1 eV on Pu)", "starting_structure": "a calculated one from the Alexandria database"}, "ground_state": {"method": "r²SCAN+U", "program": "our DFT code", "energy_above_hull_meV_per_atom": 31, "magnetic_order": "antiferromagnetic"}, "notes_on_the_results": {"notes": ["The remaining notes are on the crystal's structure and ground state.", "The ground state's moments on plutonium are the spins alone, without the orbital moments that spin–orbit coupling brings. The real moments on plutonium, and their order, may be quite different, or they may vanish."]}, "run_times": {"this_property": ["Our DFT code, r²SCAN+U single point with Bader charges (30 atoms, 144 k-points, spin-polarised): 1.7 min on 16 vCPUs (Intel Xeon)."]}}